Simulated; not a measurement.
{"series": "dissociative adsorption, as the crystal changes (reaction: GaCl₃(g) → GaCl₂* + Cl*; face: (001)-2×1; cover of the other sites: H; site: the two atoms of one dimer)", "what_changes": "the crystal", "about": "These values are gathered from the members' own records, and the series may have further members that aren't given here. A pair of members is compared in the methods that have both. The methods disagree on it if two put it in opposite orders, each by more than any stated margin, and it's otherwise too close to tell if one is within that margin. Signs are counted likewise. A percentage is null where the mean size is within the margin. Agreement between methods doesn't show that they're right.", "quantities": [{"quantity": "the reaction energy, in eV", "methods_and_checks": ["Plane-wave PAW DFT on slabs in the DFT code, with no zero-point terms. A learned potential proposed the structures, r²SCAN+rVV10 converged them, and any other method is a single point on those. This sort of step missed our check against measurements. Against 3 measured activation energies of hydrides' and HCl's sticking on Si(001) and Ge(001), with zero-point terms added and the lowest of our mechanisms for each, r²SCAN+rVV10 was off by 0.33 eV on average (98% of their mean size), and too low in each. On the same structures the error was 0.26 eV (77%) in HSE06-D3(BJ), 0.21 eV (62%) in rev-vdW-DF2, 0.19 eV (57%) in RPBE. An apparent activation energy of sticking is only a rough measure of the saddle's energy from the gas. RPBE has no dispersion term, so can put a state that dispersion binds, as it does a large adsorbed molecule, far too high. The methods' agreement is therefore also counted without it. A value “on a cluster” is a hybrid's on the slab, corrected to the named method on a cluster that is cut from it, and so isn't independent of that hybrid's."], "members": [{"member": "Ge, at the two atoms of one dimer (bare Ge and bare Ge)", "r²SCAN+rVV10": -2.1, "HSE06-D3(BJ)": -2.28, "rev-vdW-DF2": -1.81, "RPBE": -1.21}, {"member": "Si, at the two atoms of one dimer (bare Si and bare Si)", "note": "Its own record lists a doubt. A deeper minimum, in which a bond had already parted, isn't counted.", "r²SCAN+rVV10": -2.85, "HSE06-D3(BJ)": -2.99, "rev-vdW-DF2": -2.67, "RPBE": -2.0, "ωB97M-V on a cluster": -2.96}], "agreement": {"margin": 0.03, "all methods but RPBE and ωB97M-V on a cluster": {"on_each_member's_sign": {"agree": 2, "disagree": 0}, "on_each_pair's_order": {"agree": 1, "disagree": 0}}, "all methods": {"on_each_member's_sign": {"agree": 2, "disagree": 0}, "on_each_pair's_order": {"agree": 1, "disagree": 0}}, "HSE06-D3(BJ) against r²SCAN+rVV10": {"on_each_member's_sign": {"agree": 2, "disagree": 0}, "on_each_pair's_order": {"agree": 1, "disagree": 0}, "mean_difference": -0.16, "mean_absolute_difference_as_percent_of_the_mean_size": 6.5, "mean_absolute_difference_in_changes_between_members_as_percent_of_their_mean_size": 5.3}, "rev-vdW-DF2 against r²SCAN+rVV10": {"on_each_member's_sign": {"agree": 2, "disagree": 0}, "on_each_pair's_order": {"agree": 1, "disagree": 0}, "mean_difference": 0.235, "mean_absolute_difference_as_percent_of_the_mean_size": 9.5, "mean_absolute_difference_in_changes_between_members_as_percent_of_their_mean_size": 14.7}, "RPBE against r²SCAN+rVV10": {"on_each_member's_sign": {"agree": 2, "disagree": 0}, "on_each_pair's_order": {"agree": 1, "disagree": 0}, "mean_difference": 0.87, "mean_absolute_difference_as_percent_of_the_mean_size": 35.2, "mean_absolute_difference_in_changes_between_members_as_percent_of_their_mean_size": 5.3}}}]}